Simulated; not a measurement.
{"formula": "Co6Ni5Rh", "space_group": "Cmmm", "property": "orbital make-up of the electronic states", "method": {"name": "r²SCAN, with Löwdin's projections of the states", "program": "our DFT code", "known_error": "In our tests on 61 crystals, our DFT code and VASP agreed within 0.05 eV on a centre and 1 point on a share nine times in ten, but another choice of orbitals often changes a share by 10 to 60% of itself, and typically moves a centre by 0.1 eV, or by 0.3 for an early metal's d and 0.7 for a metal's p."}, "notes": ["Our DFT code projects the states on free atoms' orbitals, made orthogonal by Löwdin's method, and our own script averages over energy, so counts and shares are approximate.", "A shell's centre is the mean energy of the middle 80% of its filled states, over all its element's atoms, and its marks are the means around their 10% and 90% points. Its count includes its share of the bonds, so a formally empty shell has one too.", "Energies are from the Fermi level, and states are counted down to −12 eV. A shell may have gaps between its marks, so its centre is a mean and needn't be a level. Weight in a distant band can pull a mark far out, and the centre too.", "Densities of states are of both spins, and are converged to about 5%, except beside narrow peaks and in dips. Those at the Fermi level are averaged over about 0.1 eV, so beside a steep edge they take in its tail.", "The rest of the states lies in shells that aren't named, such as most elements' outer s, or in no orbital, as between the atoms. Most metals' empty p shells aren't projected on, so their neighbours' counts and shares take in part of that weight.", "The remaining notes are on the crystal's structure and ground state.", "r²SCAN puts the magnetic metals Cr, Fe and Co too low in energy beside many of their compounds, so one that has been made can seem unstable, most of all where that element is among its competing phases.", "r²SCAN can give a metal moments that are too large, or that the real one lacks, and can choose the wrong order."], "caution": "The crystal's structure or ground state is in some doubt; see the notes after the results.", "structure": {"cell": {"a": 3.545, "b": 10.292, "c": 7.229}, "sites": [["Co", "4k", 0, 0, 0.2449], ["Co", "8n", 0, 0.3313, 0.2466], ["Ni", "2b", 0.5, 0, 0], ["Ni", "4i", 0, 0.1667, 0], ["Ni", "4j", 0, 0.1717, 0.5], ["Rh", "2c", 0.5, 0, 0.5]], "relaxed_in": "r²SCAN", "starting_structure": "a calculated one from the Alexandria database"}, "values": {"filled_shells": {"Co 3d": {"electrons_per_atom": 7.7, "centre_eV": -2.99, "lower_mark_eV": -5.1, "upper_mark_eV": -0.9}, "Ni 3d": {"electrons_per_atom": 8.8, "centre_eV": -2.35, "lower_mark_eV": -4.4, "upper_mark_eV": -0.9}, "Rh 4d": {"electrons_per_atom": 8.4, "centre_eV": -3.26, "lower_mark_eV": -5.5, "upper_mark_eV": -0.9}}, "states_at_the_fermi_level_per_eV_per_atom": 0.8, "mean_states_per_eV_per_atom_in_ranges_from_the_fermi_level": {"−1.5 to 0 eV": 1.33, "−0.3 to 0 eV": 0.88, "0 to 0.3 eV": 0.75, "0 to 1.5 eV": 0.99}, "shares_at_the_fermi_level_percent": {"Co 3d": 55, "Ni 3d": 28, "Rh 4d": 5, "the rest": 12}, "states_at_the_fermi_level_per_eV_per_atom_of_its_element": {"Co 3d": 0.88, "Ni 3d": 0.54, "Rh 4d": 0.44}}, "ground_state": {"method": "r²SCAN", "program": "our DFT code", "energy_above_hull_meV_per_atom": 22, "magnetic_order": "ferromagnetic"}, "notes_on_the_results": {"notes": ["Within 1.5 eV of the Fermi level the density of states, per eV and atom and averaged over about 0.1 eV, is highest (2.66) at the lower end of that range. Within 1.5 eV of the Fermi level it is lowest (0.36) at the upper end of that range.", "The remaining notes are on the crystal's structure and ground state.", "The ground state leaves out spin–orbit coupling, which is strong on Rh, and can change or remove the moments, and with them the order and any gap."]}, "run_times": {"this_property": ["Our DFT code, r²SCAN single point with density of states (12 atoms, 605 k-points, 3,600-point k-mesh for the density of states, spin-polarised): 2.0 min on 16 vCPUs (AMD EPYC)."]}}